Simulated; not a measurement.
{"formula": "BaBiTeO6", "space_group": "P312", "property": "magnetic ground state among collinear orders", "method": {"name": "r²SCAN", "program": "dft", "known_error": "On oxides and halides that come out as metals without a U in our tests, it told rightly whether a magnet has a net moment or is an antiferromagnet in 25 of 44, and gave moments to 32 of 38 that have no magnetic order. Its competing phases and elements may have used any of our builds. Put on one zero, their energies agreed within 0.13 meV per atom in nine of ten, but about one magnetic run in fifty ended in another state."}, "notes": ["The moments are spins alone, and a site's is that within a sphere whose radius is about 0.4 of its atom's shortest bond.", "The values with spin–orbit coupling rest on a further run, with no atom moved and the spins started along c. All the others leave it out.", "The polarisation is averaged over about 0.1 eV.", "Without a U, r²SCAN can turn an insulating oxide or halide with moments into a metal.", "r²SCAN can give a metal moments that are too large, or that the real one lacks, and can choose the wrong order.", "By the formula's charges, its Bi or Te has a partly filled s shell, so in the real crystal those ions may split into two valences, and have no moments. In our tests the lowest forms of BaBiO₃, SrBiO₃ and BiO₂ had two Bi sites and no moments."], "caution": "Some of these results are doubtful; see the notes after them.", "values": {"magnetic_order": "ferromagnetic", "kind_of_order_is_decided_in_this_method": false, "net_moment_μB_per_formula_unit": 0.9, "magnetisation_T": 0.068, "site_moments_μB": {"Bi": 0.12, "O": 0.11}, "with_spin_orbit": {"net_spin_moment_μB_per_formula_unit": 0.95}, "without_it_on_the_same_k_points": {"net_spin_moment_μB_per_formula_unit": 0.94}, "list_of_orders": [{"order": "parallel spins", "energy_meV_per_magnetic_atom": 0}, {"order": "no moments", "energy_meV_per_magnetic_atom": 5.3}]}, "structure": {"cell": {"a": 5.614, "c": 5.653}, "sites": [["Ba", "1a", 0, 0, 0], ["Bi", "1d", "1/3", "2/3", 0.5], ["Te", "1f", "2/3", "1/3", 0.5], ["O", "6l", 0.3985, 0.0393, 0.6996]], "relaxed_in": "r²SCAN", "starting_structure": "a calculated one from the Alexandria database"}, "ground_state": {"method": "r²SCAN", "program": "dft", "energy_above_hull_meV_per_atom": 61}, "notes_on_the_results": {"notes": ["By their coarse meshes of k-points, the list's energies can be several meV off.", "The magnetic order is undecided, since no order with opposed spins was tried. The values are for parallel spins.", "This is the lowest state found from two collinear starts. The list's distances and energies, per Bi or O atom, are from rougher runs with fewer k-points, on the structure relaxed from parallel spins. With the two compared states relaxed and with the full k-points, the best other state lies 3.9 meV per Bi or O atom higher.", "The majority spin has a gap of 2.92 eV, with the Fermi level within 0.05 eV of its lower edge."]}}